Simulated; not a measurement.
{"formula": "La4Ni3Rh", "space_group": "Pmm2", "property": "electric field gradients and quadrupole couplings", "method": {"name": "r²SCAN", "program": "our DFT code", "known_error": "In our tests on 74 crystals, 83 quadrupole couplings of various elements lay typically 10% from the measured ones, and within 25% four times in five, though small ones can be far off."}, "notes": ["The gradients are for atoms at rest. Vzz is the tensor's principal value of largest size. A coupling is the size of eQVzz/h, for the isotope's tabulated quadrupole moment Q (Stone, IAEA, INDC(NDS)-0833, 2021). A site's number counts its element's sites in the structure's order."], "caution": "Some of these results are doubtful; see the notes after them.", "structure": {"cell": {"a": 3.87, "b": 4.323, "c": 10.983}, "sites": [["La", "1a", 0, 0, 0], ["La", "1b", 0, 0.5, 0.2687], ["La", "1c", 0.5, 0, 0.5021], ["La", "1d", 0.5, 0.5, 0.7697], ["Ni", "1a", 0, 0, 0.7044], ["Ni", "1b", 0, 0.5, 0.5651], ["Ni", "1c", 0.5, 0, 0.2191], ["Rh", "1d", 0.5, 0.5, 0.0483]], "relaxed_in": "r²SCAN", "starting_structure": "a calculated one from the Alexandria database"}, "values": {"sites": {"La1": {"Vzz_1e21_V_per_m2": 1.69, "asymmetry": 0.91, "Vzz_axis": "along c (towards a neighbouring Ni)", "isotope": "139La", "quadrupole_coupling_size_MHz": 8.41, "highest_NQR_line_MHz": 1.64}, "La2": {"Vzz_1e21_V_per_m2": -1.47, "asymmetry": 0.67, "Vzz_axis": "along b", "isotope": "139La", "quadrupole_coupling_size_MHz": 7.31, "highest_NQR_line_MHz": 1.49}, "La3": {"Vzz_1e21_V_per_m2": 1.34, "asymmetry": 0.84, "Vzz_axis": "along c (towards a neighbouring Ni)", "isotope": "139La", "quadrupole_coupling_size_MHz": 6.69, "highest_NQR_line_MHz": 1.32}, "La4": {"Vzz_1e21_V_per_m2": 3.14, "asymmetry": 0.49, "Vzz_axis": "along c (towards a neighbouring Rh)", "isotope": "139La", "quadrupole_coupling_size_MHz": 15.7, "highest_NQR_line_MHz": 3.27}, "Ni1": {"Vzz_1e21_V_per_m2": 3.85, "asymmetry": 0.38, "isotope": "61Ni", "quadrupole_coupling_size_MHz": 15.1, "highest_NQR_line_MHz": 7.72}, "Ni2": {"Vzz_1e21_V_per_m2": 3.74, "asymmetry": 0.37, "isotope": "61Ni", "quadrupole_coupling_size_MHz": 14.6, "highest_NQR_line_MHz": 7.49}, "Ni3": {"Vzz_1e21_V_per_m2": 3.41, "asymmetry": 0.27, "isotope": "61Ni", "quadrupole_coupling_size_MHz": 13.4, "highest_NQR_line_MHz": 6.77}, "Rh": {"Vzz_1e21_V_per_m2": 3.87, "asymmetry": 0.27}}}, "ground_state": {"method": "r²SCAN", "program": "our DFT code", "energy_above_hull_meV_per_atom": 6, "magnetic_order": "none"}, "notes_on_the_results": {"notes": ["The gradient at Ni1, Ni2 and Ni3 is less sure than the known error says. In our repeats of gradients over 0.3 × 10²¹ V/m² that passed our other checks, our DFT code's and VASP's sizes differed by over a quarter at 17 of 48 sites of Ni and 12 of 44 of Ir, against 4% of all others.", "At Ni1, Ni2, Ni3 and Rh, a coarser mesh of k-points may change the gradient by up to a quarter, or by 0.04 × 10²¹ V/m² where it is small.", "Where the asymmetry is near 1, Vzz's sign and axis say little."]}, "run_times": {"this_property": ["Our DFT code, r²SCAN single point with electric field gradients, 2 runs (8 atoms): 33 s (1,080 k-points) and 63 s (2,244 k-points) on 16 vCPUs (AMD EPYC)."]}}